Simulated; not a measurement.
{"formula": "MgZr6O12", "space_group": "R-3", "property": "magnetic ground state among collinear orders", "method": {"name": "r²SCAN", "program": "dft", "known_error": "On oxides and halides that come out as metals without a U in our tests, it told rightly whether a magnet has a net moment or is an antiferromagnet in 25 of 44, and gave moments to 32 of 38 that have no magnetic order. Its competing phases and elements may have used one too. Put on one zero, their energies agreed within 0.13 meV per atom in nine of ten, but about one magnetic run in fifty ended in another state."}, "notes": ["The moments are spins alone, and a site's is that within a sphere whose radius is about 0.4 of its atom's shortest bond.", "The polarisation is averaged over about 0.1 eV.", "Without a U, r²SCAN can turn an insulating oxide or halide with moments into a metal.", "r²SCAN can give a metal moments that are too large, or that the real one lacks, and can choose the wrong order."], "caution": "Some of these results are doubtful; see the notes after them.", "structure": {"cell": {"a": 9.444, "c": 8.666}, "sites": [["Mg", "3a", 0, 0, 0], ["Zr", "18f", 0.0525, 0.2652, 0.6516], ["O", "18f", 0.0369, 0.2124, 0.3908], ["O", "18f", 0.0369, 0.2104, 0.8888]], "relaxed_in": "r²SCAN", "starting_structure": "a calculated one from the Alexandria database"}, "values": {"magnetic_order": "ferromagnetic", "kind_of_order_is_decided_in_this_method": true, "net_moment_μB_per_formula_unit": 1.93, "magnetisation_T": 0.1, "site_moments_μB": {"Zr": 0.12}, "spin_polarisation_at_fermi_level_percent": 59, "list_of_orders": [{"order": "parallel spins", "energy_meV_per_magnetic_atom": 0}, {"order": "no moments", "energy_meV_per_magnetic_atom": 11.9}]}, "ground_state": {"method": "r²SCAN", "program": "dft", "energy_above_hull_meV_per_atom": 66}, "notes_on_the_results": {"notes": ["By their coarse meshes of k-points, the list's energies can be several meV off.", "This is the lowest state found from seven collinear starts. The list's distances and energies, per Zr, are from rougher runs with fewer k-points, on the structure relaxed from parallel spins. With the two compared states relaxed and with the full k-points, the best other state lies 7.4 meV per Zr higher.", "The ground state's Fermi level lies about 0.5 eV above a gap of about 4.0 eV, with 2 electrons between them for every 19 atoms. It isn't a half-metal: the minority spin has a gap of 4.41 eV, but the Fermi level lies 0.07 eV above it."]}}